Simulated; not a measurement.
{"material": "amorphous Ge₇Te₅₅Se₃₈", "family": "infrared chalcogenide glasses", "design": {"base": "Te", "second": "Se", "second_percent": 38, "third": "Ge", "third_percent": 7, "fourth": null, "fourth_percent": 0}, "nominal_atomic_percent": {"Ge": 7.0, "Se": 38.0, "Te": 55.0}, "method": "A learned potential (a NEP) made 4 melts of about 100 atoms at 1400 K. The DFT code then cooled them on r²SCAN+rVV10's own forces, from 1200 to 300 K at 14 K/ps under 0.3 GPa, at Γ, with large-core PAW datasets, a cutoff of 300 eV, a smearing of 0.15 eV, steps of 10 fs and a loose convergence of the electrons. It then relaxed the atoms and the volume at 0 K, with its usual datasets. The load was chosen to bring six trial glasses near their measured densities when a learned potential cooled them. So fast a quench leaves more disorder than a real glass has, and the composition may really crystallise or unmix. The DFT code calculated the cells in r²SCAN+rVV10 at Γ, without spin. A cell counts as relaxed if no force is over 0.15 eV/Å. A learned potential proposes how the ions follow a strain or a field, and directions in which it slides are pinned. That can leave one cell's modulus a fifth too high. The moduli are Voigt's averages, an upper bound. Neighbours are counted within 0.4 Å of the sum of their covalent radii but not across four-membered rings, and their means are over the atoms. The mean bond length averages each kind of bond's median. The formation energy is from the elements' crystals, in the same build and at the same cutoff but on their own k-meshes, with no correction. The electrons' responses are plain r²SCAN's. ε∞ and the Born charges are by perturbation theory, on a shifted 2×2×2 mesh. The spectrum is the DFT code's, of independent electrons on a 2×2×2 mesh, with the empty bands raised by HSE06's shift. Tauc's line is fitted where α is 100,000 to 400,000 per cm. The index is at 1550 nm, from that spectrum alone. The index leaves out the defects' absorption, below the Tauc gap or under 0.25 eV in r²SCAN. From that cut up to the foot of the range of Tauc's fit, or to 0.2 eV above the cut if that is higher, ε₂ is capped by a curve of Tauc's form, (1 − cut/E)², which is scaled to meet the spectrum there, so that ε₂ falls to zero with no step. That shape is a choice. The index's standard error holds the cut and the cap still. A nearly gapless cell's index can be a fifth from the others'. The gap between a cell's HSE06 levels is left out where its gap at Γ in r²SCAN+rVV10 is under 0.25 eV, as such a cell may have a lower state with spin. In plain r²SCAN the mean gap of the cells whose HSE06 gaps are given is 0.77 eV at Γ, but 0.53 eV on the spectrum's mesh, so a gap at Γ can overstate a cell's band gap.", "check_against_measurements": "None of these values has been checked against measurements.", "density_g_per_cm3": {"mean": 5.111, "standard_error": 0.034, "cells": 4}, "youngs_modulus_gpa": null, "refractive_index": {"mean": 3.649, "standard_error": 0.105, "cells": 4}, "static_dielectric_constant": {"mean": 24.061, "standard_error": 0.013, "cells": 2}, "tauc_gap_ev": {"mean": 0.881, "standard_error": 0.059, "cells": 4}, "mean_coordination": {"mean": 2.275, "standard_error": 0.042, "cells": 4}, "mean_bond_length_angstrom": {"mean": 2.61, "standard_error": 0.01, "cells": 4}, "formation_energy_ev_per_atom": {"mean": 0.045, "standard_error": 0.002, "cells": 4}, "reuss_lower_bound_on_youngs_modulus_gpa": null, "neighbours": {"Ge": {"Ge": {"number": 0.071, "median_distance_angstrom": 2.483}, "Se": {"number": 2.929, "median_distance_angstrom": 2.387}, "Te": {"number": 1.0, "median_distance_angstrom": 2.624}}, "Se": {"Ge": {"number": 0.539, "median_distance_angstrom": 2.387}, "Se": {"number": 0.211, "median_distance_angstrom": 2.371}, "Te": {"number": 1.276, "median_distance_angstrom": 2.592}}, "Te": {"Ge": {"number": 0.127, "median_distance_angstrom": 2.624}, "Se": {"number": 0.882, "median_distance_angstrom": 2.592}, "Te": {"number": 1.218, "median_distance_angstrom": 2.8}}}, "spectrum": {"note": "Near and below the gap it includes the defect states that so fast a quench leaves. There one cell's transition can dominate, and so coarse a mesh can exaggerate it. Points that those lowest transitions dominate are left out.", "photon_energy_ev": [0.9, 1.4, 1.9, 2.4, 2.9, 3.4, 3.9], "epsilon_2": [1.649, 5.136, 10.212, 13.109, 14.026, 12.519, 9.888]}, "each_cells_hse06_gap_between_levels_at_gamma_ev": [1.191, null, 1.042, 1.09], "hse06_shift_of_the_spectrum_ev": 0.375, "each_cells_refractive_index": [3.626, 3.347, 3.821, 3.783], "notes_on_the_results": {"why_null": "Values of youngs_modulus_gpa and reuss_lower_bound_on_youngs_modulus_gpa that aren't known to be sound are left out.", "remarks": ["Cell 2 gave no response to a field. Its gap in r²SCAN is under 0.25 eV, at Γ or on a 2×2×2 mesh, which is too narrow for a response to a field.", "Cell 4 gave no ions' response. The learned potential, which proposes the ions' moves, kept sliding into other minima.", "HSE06's highest filled and lowest empty levels at Γ may be a defect's.", "HSE06's shift is how much further apart it puts the six levels on each side of the gap, on average, than r²SCAN does.", "Tauc's line is fitted to the cells' mean r²SCAN spectrum of independent electrons, raised by HSE06's shift, where α is 100,000 to 400,000 cm⁻¹.", "The cells that have a spectrum have a mean density of 5.111 g/cm³.", "The index depends on the place and the shape of its cut. With a linear ramp from 0.2 eV below the cut to 0.2 eV above it, in place of the cap, it would be 3.759."]}, "run_times": ["melt and quench on a learned NEP in LAMMPS, and an anneal on PET-MAD-S 1.6, of which only 4 hot melts are used here, 6 runs (100 atoms): 1,054 to 1,641 s each on 4 vCPUs (AMD EPYC).", "r²SCAN+rVV10 dynamics in the DFT code, for one of a quench's four stages, 16 runs (100 atoms): 168 to 298 s each on one H100.", "r²SCAN+rVV10 relaxation, 4 runs (100 atoms): 189 to 317 s each on 8 vCPUs (Intel Xeon).", "r²SCAN optical spectrum and HSE06 levels in the DFT code, 4 runs (100 atoms): 117 to 197 s each on 16 vCPUs (AMD EPYC, Intel Xeon).", "r²SCAN+rVV10 elastic constants in the DFT code, with the ions' moves proposed by the learned potential PET-MAD-S 1.6, 4 runs (100 atoms): 226 to 433 s each on 16 vCPUs (AMD EPYC).", "r²SCAN response to a field in the DFT code, 3 runs (100 atoms): 29 to 37 s each on one H100.", "r²SCAN+rVV10 force constants in the DFT code, along moves proposed by the learned potential PET-MAD-S 1.6, 2 runs (100 atoms): 145 to 253 s each on 16 vCPUs (AMD EPYC).", "r²SCAN+rVV10 force constants in the DFT code, with no result: 165 s on 16 vCPUs (AMD EPYC)."]}